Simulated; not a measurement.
{"formula": "Li6US6", "space_group": "R-3m", "property": "effective masses", "method": {"name": "r²SCAN without spin–orbit coupling or phonons, as the bare bands' conductivity masses, averaged over each edge's carriers at 300 K", "program": "The DFT code and BoltzTraP2 26.3.1"}, "notes": ["A carrier's mass is the harmonic mean over directions.", "The distance to the next band is the least at one k-point, among the states within 0.1 eV of the edge.", "A density-of-states mass gives the effective density of states at 300 K, and can lie under the conductivity mass where a band isn't parabolic.", "Values are capped at 50 mₑ. A heavier mass is only rough, and the interpolation's noise can make it far too light.", "In reality an actinide's 5f bands are much changed by spin–orbit coupling and by correlation, which are left out, so the figures for any edge that is made of them are only a rough guide.", "Coordinates of k are in the reciprocal axes of the conventional cell.", "The remaining notes are on the crystal's structure and ground state.", "With spin–orbit coupling a gap in r²SCAN is usually too narrow, so it needn't be nearer the real one than the gap without."], "caution": "Some of these results are doubtful; see the notes after them.", "values": {"electron_mass_mₑ": "over 50", "electron_masses_by_direction_mₑ": {"in the ab plane": "over 50", "along c": "over 50"}, "electron_density_of_states_mass_mₑ": 31, "effective_density_of_conduction_states_at_300_K_per_cm3": 4.3e+21, "conduction_bottom_at": "zone-boundary point k = (0, 1, 0.5)", "distance_to_the_next_conduction_band_eV": 0.29, "hole_mass_mₑ": 0.99, "hole_masses_by_direction_mₑ": {"in the ab plane": 0.87, "along c": 1.4}, "hole_density_of_states_mass_mₑ": 0.98, "effective_density_of_valence_states_at_300_K_per_cm3": 2.4e+19, "valence_top_at": "Γ", "distance_to_the_next_valence_band_eV": 0.58}, "structure": {"cell": {"a": 10.267, "c": 9.29}, "sites": [["Li", "18f", 0.3431, 0, 0], ["U", "3a", 0, 0, 0], ["S", "18h", 0.12, 0.88, 0.153]], "relaxed_in": "r²SCAN", "starting_structure": "a calculated one, made by putting other elements into a structure from the Materials Project or the Crystallography Open Database and relaxing it with the learned potential PET-OMat"}, "ground_state": {"method": "r²SCAN", "program": "dft", "energy_above_hull_meV_per_atom": 51, "magnetic_order": "none"}, "notes_on_the_results": {"notes": ["Electrons, whose edge lies at the zone-boundary point k = (0, 1, 0.5): 460 mₑ in the ab plane and 1100 along c, with a harmonic mean of 560. Their density-of-states mass, with all bands and valleys, is 30.7 mₑ. At the edge's own wavevector, the next band lies 0.55 eV higher. Among the states within 0.1 eV of the edge, that vertical distance falls to about 0.29 eV.", "With spin–orbit coupling the conduction bottom is at Γ, so the electrons' masses may differ from these.", "The gap of these bands, 0.93 eV, is well under HSE06's with spin–orbit coupling, 1.87, so their edges may be other states than the real ones, or have other shapes.", "The remaining notes are on the crystal's structure and ground state.", "At its size, the gap in r²SCAN is typically 20 to 40% too narrow, by our tests, and can be under half the real one."], "on_the_method": {"known_error": "We have no test on bands as narrow as its electrons', whose masses depend strongly on the functional, and whose real carriers often hop as small polarons."}}, "run_times": {"this_property": ["r²SCAN single point with band energies (13 atoms, 100 k-points, bands at 29 k-points): 15 s on 4 vCPUs (AMD EPYC).", "r²SCAN single point with band energies, 4 runs (13 atoms, 100 k-points): from 9 s (bands at 95 k-points) to 17 s (bands at 320 k-points) on 16 vCPUs, summing to 53 s.", "BoltzTraP2, band interpolation and Boltzmann transport (13 atoms, 6 bands, 137 irreducible k-points): 4 s on 4 vCPUs (Intel Xeon).", "Together these used 15 vCPU-minutes."]}}